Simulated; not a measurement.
{"formula": "FeCH3PO3·H2O", "space_group": "P2_1", "property": "spontaneous polarisation and its reversal", "method": {"name": "r²SCAN+rVV10, by the Berry phase along a path from a relaxed non-polar structure, at 0 K", "program": "The DFT code, with our own scripts for that structure, the path, the branch and the barrier", "known_error": "No measurement tests this route's polarisation. In our only test against measurement of a route that moves protons, the tilting of thiourea's molecules, the polarisation was 1.9 times the measured one, and in ice a route that passes them between molecules gave one opposite to the molecules' own dipoles."}, "notes": ["The polarisation by this route is the change from the reference, a non-polar structure halfway to the reversed crystal, on the one branch that the Berry phase follows over 19 points of a path from there to the crystal, which are interpolated and not relaxed. It is the charge that this route carries, and one that moves other atoms, or turns whole molecules, can give another size or the opposite sign.", "The reference was relaxed with its symmetry held, and is given with its own axes, origin and order of sites.", "The search went on to far references, which take a large shear, or a shift of over 1.2 Å for some atom or 0.56 Å as a root mean square.", "Of six far references that were found, DFT was given only the two that a learned potential, PET-OMat, chose after relaxing each itself. No value here is the potential's.", "References were sought only in the crystal's primitive cell. An antipolar order that needs a larger cell wasn't tried, and could lie far lower, even below the crystal.", "The remaining notes are on the crystal's structure and ground state.", "Without a U, the gap in r²SCAN+rVV10 of a compound with moments on an open d shell can be several times too narrow.", "r²SCAN+rVV10 can choose the wrong magnetic order, or give one to a crystal that really has none."], "caution": "Some of these results are doubtful; see the notes after them.", "structure": {"cell": {"a": 5.662, "b": 4.751, "c": 8.596, "beta": 90.47}, "sites": [["Fe", "2a", 0.2458, 0, 0.4737], ["H", "2a", 0.0804, 0.4263, 0.9465], ["H", "2a", 0.0866, 0.3939, 0.2861], ["H", "2a", 0.2536, 0.1203, 0.9115], ["H", "2a", 0.3571, 0.4511, 0.2976], ["H", "2a", 0.3925, 0.444, 0.9623], ["C", "2a", 0.2458, 0.3485, 0.8986], ["P", "2a", 0.2614, 0.4364, 0.697], ["O", "2a", 0.0533, 0.287, 0.6106], ["O", "2a", 0.2401, 0.3025, 0.2835], ["O", "2a", 0.2543, 0.7526, 0.6782], ["O", "2a", 0.4868, 0.2978, 0.6288]], "relaxed_in": "r²SCAN+rVV10", "starting_structure": "a calculated one from the Materials Project"}, "values": {"spontaneous_polarisation_μC_per_cm2": null, "switching_barrier_upper_bound_meV_per_atom": 79.5, "polar_well_depth_upper_bound_meV_per_atom": 51.0, "ideal_switching_field_upper_bound_MV_per_cm": null, "polarisation_by_this_route_μC_per_cm2": 16.7, "its_components_along_the_axes_μC_per_cm2": {"b": 16.7}, "quanta_between_branches_μC_per_cm2": {"b": 32.9}, "shifts_along_the_polarisation_Å": {"Fe": 0.43, "H1": 0.08, "H2": -0.08, "H3": -0.62, "H4": 0.2, "H5": -0.59, "C": -0.29, "P": 0.13, "O1": 0.44, "O2": -0.51, "O3": 0.61, "O4": -0.53}, "reference_band_gap_eV": 1.32, "reference_energy_above_the_crystal_meV_per_atom": 51.0, "reference_structure": {"space_group": "P2_1/m", "cell": {"a": 5.596, "b": 5.625, "c": 7.832, "beta": 110.89}, "sites": [["Fe", "2e", 0.131, 0.25, 0.4648], ["H", "2e", 0.5038, 0.25, 0.9821], ["H", "2e", 0.6911, 0.25, 0.6713], ["H", "2e", 0.9791, 0.25, 0.7886], ["H", "4f", 0.2787, 0.0914, 0.0541], ["C", "2e", 0.3981, 0.25, 0.0751], ["P", "2e", 0.6086, 0.25, 0.3059], ["O", "2e", 0.4532, 0.25, 0.4311], ["O", "2e", 0.8111, 0.25, 0.7968], ["O", "4f", 0.2056, 0.535, 0.6518]]}}, "ground_state": {"method": "r²SCAN+rVV10", "program": "dft", "energy_above_hull_meV_per_atom": 44, "magnetic_order": "antiferromagnetic"}, "notes_on_the_results": {"notes": ["Those differ slightly, which adds to the error of any difference between the runs, and can by itself fail a check.", "The polarisation is given as this route's and not as the crystal's, since another route gives a much larger one, and a strong field might favour that. On this route the covalently bonded groups keep their own atoms, while on that one they exchange atoms.", "Protons move on this route. One that turns the molecules or ions that hold them right over isn't tried, and may be far easier, with a polarisation of another size or the opposite sign.", "The shifts of the crystal's sites run from the reference to the crystal, and are measured from the mean of the O atoms. The largest shift in any direction is 1.64 Å, of O.", "The path has a hump, 41% of the way from the crystal to the reference. It may be far smaller or absent on a better path, and another route could be easier. Without the hump, the barrier would be the reference's own height.", "No switching field is given, since on these unrelaxed paths it comes out higher for this route than for the one on which the groups exchange atoms.", "The path has a gap at every point that was calculated.", "Another reference, in space group P2_1/m, lies 66.6 meV per atom above the crystal. Its unrelaxed path's barrier is 136 meV per atom. It gives the same polarisation.", "Another reference, in space group P2_1/m, lies 235 meV per atom above the crystal. Its unrelaxed path's barrier is 235 meV per atom. By that route the polarisation would be 82.5 μC/cm² along +b, since other atoms end in other places, and so more or less charge is carried across the crystal.", "Another reference, in space group P-1, lies 86.4 meV per atom above the crystal. It gives no polarisation, since a point on the way to it came out with no gap, or one under 0.15 eV, which in a magnet may be a failing of the calculation.", "Another reference, in space group P2_12_12, lies 365 meV per atom above the crystal. It gives no polarisation, since it came out with no gap, or one under 0.15 eV, which in a magnet may be a failing of the calculation.", "Another reference, in space group P2_1/m, lies 404 meV per atom above the crystal. It gives no polarisation, since it came out with no gap, or one under 0.15 eV, which in a magnet may be a failing of the calculation.", "A far one, in space group C222_1, lies 469 meV per atom above the crystal. It gives no polarisation, since its moments aren't the crystal's.", "References in which each separate covalent group keeps its own atoms were tried too.", "The remaining notes are on the crystal's structure and ground state.", "The crystal's relaxation began in space group Pc with 24 atoms in the primitive cell, and didn't keep that symmetry."]}, "run_times": {"this_property": ["r²SCAN+rVV10 relaxation, 18 runs (24 atoms, spin-polarised): from 11 s (48 k-points, 2 steps) to 2.8 min (168 k-points, 18 steps) on 16 vCPUs (AMD EPYC), summing to 17 min.", "r²SCAN+rVV10 relaxation, 4 runs (24 atoms, 36 k-points, spin-polarised): from 35 s (2 steps) to 5.2 min (18 steps) on 4 vCPUs (Intel Xeon), summing to 11 min.", "r²SCAN+rVV10 relaxation, 2 runs (24 atoms, spin-polarised, 2 steps): 45 s (168 k-points) and 88 s (180 k-points) on 16 vCPUs (Intel Xeon).", "r²SCAN+rVV10 single point with band energies, 4 runs (24 atoms, spin-polarised): from 36 s (180 k-points, bands at 108 k-points) to 2.6 min (192 k-points, bands at 185 k-points) on 16 vCPUs (Intel Xeon), summing to 5.8 min.", "r²SCAN+rVV10 single point with band energies, 3 runs (24 atoms, spin-polarised): from 1.9 min (180 k-points, bands at 22 k-points) to 3.5 min (168 k-points, bands at 21 k-points) on 4 vCPUs (Intel Xeon), summing to 7.8 min.", "r²SCAN+rVV10 single point with Berry-phase polarisation, 46 runs (24 atoms, 168 k-points, spin-polarised): 4.5 to 16 min each on 4 vCPUs, summing to 8.9 h.", "r²SCAN+rVV10 single point with Berry-phase polarisation, stopped by an error, 2 runs (24 atoms, 168 k-points, spin-polarised): 4.7 to 5.4 min each on 16 vCPUs (Intel Xeon).", "r²SCAN+rVV10 single point with band energies, 8 runs (24 atoms, spin-polarised): from 20 s (180 k-points, bands at 20 k-points) to 73 s (350 k-points, bands at 273 k-points) on 16 vCPUs, summing to 5.1 min.", "r²SCAN+rVV10 single point with Berry-phase polarisation, 14 runs (24 atoms, 160 k-points, spin-polarised): 19 to 46 s each on 16 vCPUs (AMD EPYC), summing to 7.6 min.", "The learned potential PET-OMat, screening of polarisation-switching paths (24 atoms, 6 paths): 57 s on 4 vCPUs (AMD EPYC).", "Together these used 49 vCPU-hours."]}}